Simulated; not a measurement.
{"film": "amorphous In–Zn oxide (In:Zn = 1:5)", "defect": "one H in an oxygen vacancy", "series": "Single H atoms in oxygen vacancies in amorphous In–Zn oxide (In:Zn = 1:5), from site to site", "method": "Plane-wave PAW DFT in our DFT code, at the one k-point (¼, ¼, ¼) and at the film's own fixed lattice. r²SCAN found the structures, with the middle of a smooth cutoff at 330 eV in the searches and then at 540 eV. HSE06, DD-PBE0 and HISS are single points at those structures, at 510 eV. DD-PBE0 has 1/ε∞ = 0.253 of exact exchange, by the film's calculated ε∞, and HISS is a double range-separated hybrid. An even number of electrons was relaxed without spin, and then tested for a lower magnetic state in r²SCAN, but in the hybrids only at saddles with a narrow gap. \"HSE06, relaxed\" is no single point, but has each structure converged again in HSE06. At each charge DFT relaxed starting structures about the site, and for a full shell that stayed there a learned potential proposed more. The lowest form at the site was taken, which needn't be the lowest in the cell. Where hops were searched, it then settled, step by step, into any lower minimum that it reaches with its electrons kept, either over less than 0.2 eV or, if that minimum is no hop away, by a way no higher than its lowest hop. Values are for the settled form unless they say otherwise. Only forms with the H on metal were searched, and a hydroxyl beside trapped electrons may lie lower. Further electrons count as the defect's if a metal within 4.2 Å of the H has a good share of them, so their trap may be a new bond beside it. Some starts at −1 moved metals or an O by 1 to 3 Å to make room for one, and how fast such a form arises is unknown. The learned potential followed up only the first round of those starts, and only where that gave a new or lower form. A formation energy has the Fermi level at the conduction edge, counts O from ½O₂ and H from ½H₂ at rest, and has Kumagai and Oba's correction for a charge's images. A level (q/q′) is the Fermi level at which those charges tie. Levels are counted from the same method's conduction edge in the perfect cell, with its atoms at rest, so a negative one is in the gap and a positive one in the band. That edge is at Γ, from a 2×2×2 mesh. Electrons that spread over more than a quarter of the atoms are the band's, and give no value. Atoms' shares and charges, lengths and harmonic wavenumbers are r²SCAN's. A free energy adds the ideal gas and three modes for each atom that comes or goes, and no other change in the film's vibrations or edges. To see whether the glass itself had relaxed, each full shell's form was undone, with any missing O put back in the best of up to 25 holes. A form one hop away wasn't, and may include such a gain. It's the end of one of the lowest few hops, and others may end lower. In, Ga and Zn count as bonded to O within 2.65, 2.35 and 2.5 Å, and to H within 2.45, 2.2 and 2.25. A bond to O is broken or made if it passes that by 0.15 Å on both sides. Coordinates are in Å from the O, the vacant site, the H or the middle of two H.", "film's_making": "The film is modelled by 6 cubic, periodic and stoichiometric cells of 150 atoms, with no surface and no hydrogen of their own. A learned potential cooled each from a melt, at 30 K/ps from 1,900 to 700 K, at no pressure. Most compositions were cooled more slowly, but those like this one then tend to crystallise. 2 more of this film's cells were dropped for beginning to crystallise. r²SCAN relaxed the cells to zero pressure, though a cube keeps a shear stress of about 1 GPa, and aged them: it put a vacancy (neutral, and +2) or a proton at each O, or a hydride beside each metal atom, relaxed, undid that and relaxed again, and kept any form that was over 0.04 eV lower with no O–O or metal–metal bond. A wider search can still find lower ones. A sputtered or ALD film isn't made so, and its structure may differ.", "known_errors": "At 34 sites r²SCAN's search was repeated with twice the effort and another seed. Of their 60 forms, 49 kept their energy within 0.05 eV. Seven came out lower, by up to 0.4 eV (about 30% of r²SCAN's gap), and four higher, by up to 0.75. Forms in five compositions were relaxed again in cells eight times as large, in r²SCAN at the lower cutoff and with no new search. Some bare vacancies then gave their electrons to the band, and fell by 0.4 to 1.5 eV (30% of r²SCAN's gap or more), so the small cell can hold forms that a film wouldn't. They were all three neutral ones whose filled level lay within 0.3 eV of the conduction edge, three of 13 from there to 0.7, and seven of nine at +1 within 0.6, but none of 13 deeper forms. With electrons kept at the defect, 39 levels moved by 0.05 eV (root mean square; 4% of that gap), and 81 formation energies by 0.06, but 20 others, in which more than five atoms move over 0.5 Å, by 0.18 (15%). At the same structures, 16 r²SCAN levels differed in VASP by 0.04 eV, and 40 formation energies by 0.07 (root mean squares; 3 and 5% of the gap). From each method's conduction edge, 29 levels lay on average 0.57 eV higher in r²SCAN than in the RPA with G₀W₀'s edge, and 0.40 higher in HSE06 (19 and 14% of G₀W₀'s gap). DD-PBE0's and HISS's differed from the RPA's by 2 and 5% of it (root mean squares), though their gaps are 17% wider. Those tests were made before starts that rearrange the film were added at −1. With about twice the starts, that form's energy then stayed within 0.05 eV at 11 of 16 sites, fell at two, by up to 0.7 eV (about half of r²SCAN's gap), and rose at three, by up to 0.5. In cells eight times as large, 20 forms with two electrons trapped beside one H were relaxed again too. Five of the nine whose filled level lay over r²SCAN's conduction edge or within 0.3 eV of it gave them to the band, but none of 11 deeper ones. With their electrons kept, their levels moved by 0.05 eV (root mean square; 3% of r²SCAN's gap). ", "lab_check": "We found no measured thermodynamic level or formation energy of this defect in an amorphous film, so those and their trends with composition are unchecked. In crystalline ZnO, r²SCAN makes H on an O site a shallow donor, as is observed. Five of hydrogen's harmonic wavenumbers in crystalline ZnO and In₂O₃ were 5.3% from measured ones in r²SCAN (root mean square, with the stretches' anharmonicity taken out), which just misses our bar of 5%. This defect's two were 8% low and 5% high. HSE06's gap of amorphous InGaZnO₄ is 21% under measured ones, and DD-PBE0's and HISS's are 8 to 9% over.", "cell": {"atoms": "In12 Zn60 O78", "side_Å": 12.29, "film's_density_g/cm³": 5.92}, "site": "cell 4, site 115 (Zn4), an O that was chosen at random, apart from its cell's others", "that_O_in_the_perfect_film": {"its_metals_(and_how_many_O_each_has)": "Zn at 1.95 Å (4 O), Zn at 1.96 Å (4 O), Zn at 1.96 Å (4 O), Zn at 2.01 Å (4 O)", "Bader_charge_e": -1.27, "electron's_potential_energy_over_the_mean_at_O_eV": -0.16, "atoms_within_3.5_Å_xyz": "O 0.00 0.00 0.00; Zn 0.51 -0.74 -1.73; Zn -1.46 -1.03 0.81; Zn -0.58 1.85 -0.33; Zn 1.68 0.27 1.07; O -1.55 0.02 2.48; O 0.88 -2.65 -1.15; O -0.17 2.14 -2.19; O 1.69 -1.32 2.20; O 2.81 1.38 -0.03; O -2.59 -1.70 -0.72; O 2.23 0.02 -2.29; Zn 1.73 1.89 -1.97; O -2.32 2.37 0.35; O -0.84 -1.29 -3.08; O 0.33 3.36 0.71; O 1.45 1.27 2.87"}, "cell's_gap_eV": {"r²SCAN": 0.86, "HSE06": 1.97, "DD-PBE0": 2.69, "HISS": 2.86, "HSE06, relaxed": 2.02}, "calculated_static_permittivity_in_the_correction": 12.1, "charges": [{"charge": "+1", "starting_structures": "28", "hydrogen_is": "H on metal", "hydrogen": [{"nearest_O_Å": 2.605, "its_metals": "Zn at 1.71 Å (3 O), Zn at 1.73 Å (3 O), Zn at 2.23 Å (3 O)", "Bader_charge_e": -0.46}], "from_the_chosen_site_Å": 0.39, "film's_change": {"furthest_move": "O by 1.16 Å", "move_over_0.5_Å": "2 O and 1 Zn", "bonds_broken": "2 Zn–O", "bonds_made": "1 Zn–O"}, "atoms_within_3.5_Å_xyz": "H 0.00 0.00 0.00; Zn -0.57 1.61 -0.12; Zn 0.48 -0.95 -1.37; Zn 1.66 -0.09 1.48; Zn -1.38 -1.52 1.31; O 0.60 -1.58 1.98; O -0.44 1.89 -2.03; O 2.17 -0.11 -1.97; O 0.85 -2.81 -0.82; Zn 1.39 1.63 -2.26; O -2.47 -1.94 -0.32; O -2.29 2.09 0.59; O 3.00 0.86 0.68; O -1.73 -0.17 2.70; O 0.33 3.04 0.98; O -0.84 -1.49 -2.73", "H's_wavenumbers_cm⁻¹": [1383, 997, 510], "formation_energy_eV": {"r²SCAN": 2.97, "HSE06": 3.04, "DD-PBE0": 3.36, "HISS": 3.61, "HSE06, relaxed": 3.05}, "of_which_the_images'_correction_in_r²SCAN_eV": 0.13, "a_lower_form_one_hop_away": {"hop": "from H on metal to a hydroxyl", "barrier_in_r²SCAN_eV": 1.42, "formation_energy_eV": {"r²SCAN": 2.79, "HSE06": 2.81, "DD-PBE0": 3.14, "HISS": 3.64, "HSE06, relaxed": 2.83}}, "to_add_for_a_free_energy_eV": {"for its O, against 0.2 bar of O₂": {"100 °C": -0.4}, "for its H, against 0.05 bar of H₂": {"100 °C": 0.29}, "note": "Those two gases can't be in equilibrium together. In H₂, water sets a far lower potential for O, which wasn't calculated."}}, {"charge": "0", "starting_structures": "4, of which 3 gave electrons to the conduction band", "hydrogen_is": "H on metal", "hydrogen": [{"nearest_O_Å": 2.407, "its_metals": "Zn at 1.57 Å (3 O), Zn at 1.74 Å (3 O)", "Bader_charge_e": -0.4}], "trapped_electrons": {"of_the_highest_filled_level": "Zn with 3 O has 21% (and gains 0.32 e), Zn with 3 O has 16% (and gains 0.26 e), Zn with 3 O has 4% (and gains 0.10 e)", "closest_of_those_metals": "Zn–Zn at 2.91 Å, against 3.14 in the perfect film"}, "from_the_chosen_site_Å": 2.03, "film's_change": {"furthest_move": "Zn by 0.53 Å", "move_over_0.5_Å": "1 Zn", "bonds_broken": "1 Zn–O"}, "trapped_electrons'_Kohn–Sham_level_eV": {"r²SCAN": 0.01, "HSE06": -0.54, "DD-PBE0": -1.22, "HISS": -1.06, "HSE06, relaxed": -0.52}, "formation_energy_eV": {"r²SCAN": 4.7, "HSE06": 4.61, "DD-PBE0": 4.63, "HISS": 4.92, "HSE06, relaxed": 4.61}}, {"charge": "−1", "starting_structures": "51, of which 42 gave electrons to the conduction band, 3 trapped their charge elsewhere in the film and 2 went to another place or bonding", "hydrogen_is": "H on metal", "hydrogen": [{"nearest_O_Å": 2.441, "its_metals": "Zn at 1.57 Å (3 O), Zn at 1.70 Å (3 O)", "Bader_charge_e": -0.41}], "trapped_electrons": {"of_the_highest_filled_level": "Zn with 3 O has 14% (and gains 0.47 e), Zn with 3 O has 12% (and gains 0.43 e), Zn with 3 O has 10% (and gains 0.30 e)", "closest_of_those_metals": "Zn–Zn at 2.58 Å, against 3.14 in the perfect film"}, "from_the_chosen_site_Å": 2.22, "film's_change": {"furthest_move": "O by 0.85 Å", "move_over_0.5_Å": "1 O and 1 Zn", "bonds_broken": "1 Zn–O"}, "atoms_within_3.5_Å_xyz": "H 0.00 0.00 0.00; Zn -1.42 0.67 0.09; Zn 0.01 -1.48 -0.84; O 1.91 0.72 1.34; O 1.21 -0.49 -2.09; O 0.05 -2.29 0.95; Zn 1.38 -1.12 1.82; Zn 0.80 1.44 -2.23; O -1.42 1.97 1.54; Zn -1.44 -1.49 2.04; Zn 1.80 2.33 0.15; O -2.51 0.35 -1.53; O -2.76 -0.41 1.19; In 0.34 1.59 2.63; O -0.02 -0.51 3.09; O -0.91 -2.31 -2.36", "H's_wavenumbers_cm⁻¹": [1780, 1117, 641], "trapped_electrons'_Kohn–Sham_level_eV": {"r²SCAN": -0.18, "HSE06": -0.86, "DD-PBE0": -1.55, "HISS": -1.41, "HSE06, relaxed": -0.8}, "formation_energy_eV": {"r²SCAN": 4.89, "HSE06": 4.61, "DD-PBE0": 4.3, "HISS": 4.66, "HSE06, relaxed": 4.56}, "of_which_the_images'_correction_in_r²SCAN_eV": 0.11, "to_add_for_a_free_energy_eV": {"for its O, against 0.2 bar of O₂": {"100 °C": -0.4}, "for its H, against 0.05 bar of H₂": {"100 °C": 0.34}, "note": "Those two gases can't be in equilibrium together. In H₂, water sets a far lower potential for O, which wasn't calculated."}}], "level_(+1/−1)_from_the_conduction_edge_eV": {"r²SCAN": 0.96, "HSE06": 0.79, "DD-PBE0": 0.47, "HISS": 0.52, "HSE06, relaxed": 0.75}, "that_level_with_the_lower_forms_one_hop_away_eV": {"r²SCAN": 1.05, "HSE06": 0.9, "DD-PBE0": 0.58, "HISS": 0.51, "HSE06, relaxed": 0.87}, "stable_charge_at_the_conduction_edge,_before_any_hop": {"r²SCAN": "+1", "HSE06": "+1", "DD-PBE0": "+1", "HISS": "+1", "HSE06, relaxed": "+1"}, "those_methods_agree_on_it": true, "formation_energy_of_this_site's_vacancy_with_no_H,_before_any_settling_elsewhere,_by_charge_eV": {"+2": {"r²SCAN": 2.69, "HSE06": 2.95, "DD-PBE0": 3.59, "HISS": 3.9, "HSE06, relaxed": 2.99}, "0": {"r²SCAN": 3.77, "HSE06": 3.64, "DD-PBE0": 3.66, "HISS": 4.12, "HSE06, relaxed": 3.63}}, "energy_of_filling_it_from_H₂,_for_each_H,_with_electrons_at_the_conduction_edge_eV": {"from charge 0 to +1": {"r²SCAN": -0.81, "HSE06": -0.6, "DD-PBE0": -0.3, "HISS": -0.51, "HSE06, relaxed": -0.57}, "from charge +2 to +1": {"r²SCAN": 0.28, "HSE06": 0.09, "DD-PBE0": -0.23, "HISS": -0.29, "HSE06, relaxed": 0.06}}, "notes": ["At charge 0, in r²SCAN, HSE06 and relaxed HSE06, the highest filled level lies over the conduction edge or within 0.6 eV of it, so in a larger cell the band may take its electrons.", "At charge −1, in r²SCAN, the highest filled level lies over the conduction edge or within 0.3 eV of it, so in a larger cell the band may take its electrons.", "At charge −1, a start whose charge was trapped further off, and so doesn't count as this defect's, lay 0.9 eV lower in the search.", "At charge −1, a start in which the vacancy or its H went to another place or bonding lay 0.1 eV lower in the search."], "note_on_the_runs": "A run of rough relaxations has up to four, with the time of all and the steps of the longest.", "run_times": ["rough r²SCAN relaxations of a search, in our DFT code, 34 runs (150 atoms): 59 to 2,296 s each on 4 vCPUs (AMD EPYC, Intel Xeon).", "relaxations with a learned potential, and not DFT (150 atoms): 5 s on one shared H100.", "r²SCAN relaxation and single point, in our DFT code, 5 runs (150 atoms): 122 to 766 s each on 8 vCPUs (AMD EPYC, Intel Xeon).", "single points in HSE06, DD-PBE0, HISS, with the search for lower states, in our DFT code, 3 runs (150 atoms): 40 to 122 s each on one H100.", "HSE06 relaxation and single point, in our DFT code, 3 runs (150 atoms): 27 to 51 s each on one H100.", "r²SCAN force constants by finite differences, in our DFT code, 3 runs (150 atoms): 122 to 311 s each on 8 vCPUs (AMD EPYC, Intel Xeon).", "the molecule O₂ in each method, in our DFT code (2 atoms): 44 s on one H200.", "the molecule H₂ in each method, in our DFT code (2 atoms): 64 s on one H200.", "rough r²SCAN relaxations of a search, in our DFT code (150 atoms): 9 s on one H200.", "r²SCAN relaxation and single point, in our DFT code (150 atoms): 10 s on one H200.", "single points in HSE06, DD-PBE0, HISS, with the search for lower states, in our DFT code (150 atoms): 34 s on one H200.", "HSE06 relaxation and single point, in our DFT code (150 atoms): 20 s on one H200.", "single points in r²SCAN, HSE06, DD-PBE0, HISS, with the search for lower states, in our DFT code (150 atoms): 89 s on one H200.", "single points in HSE06, with the search for lower states, in our DFT code (150 atoms): 38 s on one H200."]}